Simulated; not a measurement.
{"formula": "Mg2Hf4CN", "space_group": "P-3m1", "property": "optical response and colour of a metal", "method": {"name": "r²SCAN", "program": "dft", "known_error": "In our tests on 21 metals, its reflectance near 633 nm missed the measured one by 4 percentage points in the median, but by 19 to 28 in copper, TiN and AuAl₂, and in an earlier test by 38 in VN."}, "notes": ["The spectrum is that of independent particles, without local fields or spin–orbit coupling. The free electrons' damping isn't calculated, but taken as 0.1 eV. The transitions between bands are smeared by 0.1 eV, and their lifetimes, which would smooth peaks and dips, are left out.", "A reflectance is a flat surface's at normal incidence, and the colour is that of its mirror reflection in daylight. They and ε are means over polarisations. The film is free-standing and has that mean ε, and the sunlight is AM1.5G. The sphere is far smaller than the wavelength, and a value for a range is a mean over photon energy.", "The lowest plasmon is taken as the first energy at which ε₁ rises through zero with an ε₂ under 2, or under 5 if that zero is sharp. The strongest peak of energy loss can lie far higher. Over 8 eV ε₁ often grazes zero, so the plasmon can be many eV wide, and another zero could have counted. Its energy hasn't been tested against measurement."], "structure": {"cell": {"a": 3.262, "c": 15.404}, "sites": [["Mg", "2d", "1/3", "2/3", 0.2526], ["Hf", "2d", "1/3", "2/3", 0.5784], ["Hf", "2d", "1/3", "2/3", 0.9198], ["C", "1a", 0, 0, 0], ["N", "1b", 0, 0, 0.5]], "relaxed_in": "r²SCAN", "starting_structure": "a calculated one from the Open Quantum Materials Database"}, "values": {"unscreened_plasma_energy_of_free_electrons_eV": 3.86, "least_unscreened_plasma_energy_over_polarisations_eV": 2.11, "polarisation_of_plasmon_and_onset": "across c", "lowest_plasmon_eV": 14.73, "interband_onset_eV": null, "reflectance_percent": {"450 nm": 42, "550 nm": 47, "633 nm": 55, "650 nm": 56}, "permittivity_at_633_nm": {"ε1": -3.0, "ε2": 16}, "interband_ε2": {"0.5 eV": 25, "0.75 eV": 20, "1 eV": 21, "1.25 eV": 22, "1.5 eV": 22, "2 eV": 15, "3 eV": 9.9, "5 eV": 7.7}, "plasmonic_quality_−ε1/ε2_at_633_nm": 0.19, "colour_CIELAB": {"L*": 75, "a*": 5, "b*": 7, "C*": 8}, "sunlight_absorbed_by_an_opaque_piece_percent": 47, "daylight_through_a_10_nm_film_percent": 34, "width_of_hyperbolic_range_eV": 0.0, "absorption_of_a_small_sphere_in_water_um2_per_um3": {"400 to 700 nm": 21, "700 to 1350 nm": 5.5}, "mean_interband_ε2_from_800_to_2500_nm": 21}, "ground_state": {"method": "r²SCAN", "program": "dft", "energy_above_hull_meV_per_atom": 75, "magnetic_order": "none"}, "notes_on_the_results": {"notes": ["The free electrons' plasma energy is 3.86 eV (4.5 across c and 2.1 along c). The plasmon is given for light polarised across c, where the crystal conducts best. That polarisation's ε₁ first rises through zero at 1.13 eV, but with an ε₂ of 23 that is too damped to count as a plasmon. The lowest zero that is sharp, or has little loss, is the plasmon at 14.73 eV. By axis, the lowest plasmons are: none under 8 eV (a zero at 1.13 eV is too damped) across c and 7.76 eV (a zero at 0.53 eV is too damped) along c.", "For light polarised across c, the ε₂ of the transitions between bands is already over 1 at 0.3 eV, the lowest energy that is looked at, so no onset is given. A clear window, in which it stays under 1 just above the plasmon, is looked for only where the plasmon lies under 5 eV.", "At 633 nm, depending on the polarisation, it reflects 54% across c and 57% along c, a contrast of 3 points.", "The absorption of a small sphere of it in water has no strong, clear peak between 0.5 and 5 eV, but rises to 60 μm² per μm³ by 5 eV. The sphere's plasmon needs ε₁ near −3.5 and a small ε₂.", "From 2.35 eV to 3.36 eV, ε₁ is negative for one polarisation and positive for another, and that is the widest of several such stretches. But to count as hyperbolic it has to be larger in size than ε₂ in both, and no such range is 0.05 eV wide. Within that stretch it comes nearest at 2.60 eV, where ε is 2.2 + 8.9i across c and −3.1 + 13i along c."]}, "run_times": {"this_property": ["r²SCAN single point with independent-particle optics (8 atoms, 441 k-points, 131 bands, k·p interpolation between the k-points): 60 s on 4 vCPUs (AMD EPYC)."]}}